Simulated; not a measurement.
{"formula": "Ca3Au4Zn2In2", "space_group": "P-3m1", "property": "electric field gradients and quadrupole couplings", "method": {"name": "r²SCAN", "program": "dft", "known_error": "These runs use's own PAW data, which differ from the ground state's."}, "notes": ["The gradients are for atoms at rest. Vzz is the tensor's principal value of largest size. A coupling is the size of eQVzz/h, for the isotope's tabulated quadrupole moment Q (Stone, IAEA, INDC(NDS)-0833, 2021). A site's number counts its element's sites in the structure's order.", "Spin–orbit coupling is left out, which can move the gradients at and beside Au and In. In our tests it moved some heavy elements' by next to nothing, and Bi's in Bi₂Se₃ by over half."], "caution": "Some of these results are doubtful; see the notes after them.", "structure": {"cell": {"a": 4.597, "c": 13.793}, "sites": [["Ca", "1a", 0, 0, 0], ["Ca", "2c", 0, 0, 0.265], ["Au", "2d", "1/3", "2/3", 0.1303], ["Au", "2d", "1/3", "2/3", 0.6344], ["Zn", "2d", "1/3", "2/3", 0.8525], ["In", "2d", "1/3", "2/3", 0.4306]], "relaxed_in": "r²SCAN", "starting_structure": "a calculated one from the Alexandria database"}, "values": {"sites": {"Ca1": {"Vzz_1e21_V_per_m2": -1.19, "asymmetry": 0.0, "isotope": "43Ca", "quadrupole_coupling_size_MHz": 1.17, "highest_NQR_line_MHz": 0.252}, "Ca2": {"Vzz_1e21_V_per_m2": 1.11, "asymmetry": 0.0, "isotope": "43Ca", "quadrupole_coupling_size_MHz": 1.09, "highest_NQR_line_MHz": 0.234}, "Au1": {"Vzz_1e21_V_per_m2": 24.8, "asymmetry": 0.0, "Vzz_axis": "along c", "isotope": "197Au", "quadrupole_coupling_size_MHz": 328, "highest_NQR_line_MHz": 164}, "Au2": {"Vzz_1e21_V_per_m2": 1.6, "asymmetry": 0.0, "Vzz_axis": "along c (along its bonds to In and Zn)", "isotope": "197Au", "quadrupole_coupling_size_MHz": 21.2, "highest_NQR_line_MHz": 10.6}, "Zn": {"Vzz_1e21_V_per_m2": 4.56, "asymmetry": 0.0, "isotope": "67Zn", "quadrupole_coupling_size_MHz": 13.4, "highest_NQR_line_MHz": 4.03}, "In": {"Vzz_1e21_V_per_m2": 1.17, "asymmetry": 0.0, "isotope": "115In", "quadrupole_coupling_size_MHz": 21.9, "highest_NQR_line_MHz": 3.64}}}, "ground_state": {"method": "r²SCAN", "program": "dft", "energy_above_hull_meV_per_atom": 67, "magnetic_order": "none"}, "notes_on_the_results": {"notes": ["At Au2, a coarser mesh of k-points changes the gradient by 10%.", "By Löwdin's projections in the DFT code, Au1's d orbitals hold 9.75 electrons, and dxy + dx²−y² − (dxz + dyz)/2 − dz² is −0.04, with z along the axis of Vzz; Au2's d orbitals hold 9.66 electrons, and dxy + dx²−y² − (dxz + dyz)/2 − dz² is 0.00, with z along the axis of Vzz. These counts move charge from anions to cations, so they compare only between sites with like neighbours, and to about 0.03 electron. A positive imbalance makes Vzz more positive, but uneven p orbitals, which aren't counted, often outweigh it.", "The gradient at Au1 and Au2 is less sure than the known error says. Those of linear gold(I) were 11 to 38% too small, and those of square-planar gold(III) up to 1.9 mm/s off, most of all where the measured one is near zero.", "At Ca1, Ca2, Zn and In, a coarser mesh of k-points may change the gradient by up to a quarter, or by 0.04 × 10²¹ V/m² where it is small."]}, "run_times": {"this_property": ["r²SCAN single point with electric field gradients (11 atoms, 960 k-points): 68 s on 4 vCPUs (Intel Xeon).", "r²SCAN single point with electric field gradients on a coarser k-mesh as a check (11 atoms, 450 k-points): 46 s on 4 vCPUs (Intel Xeon).", "r²SCAN single point (11 atoms, 450 k-points): 77 s on 4 vCPUs (Intel Xeon).", "Together these used 13 vCPU-minutes."]}}